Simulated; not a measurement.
{"formula": "CsCuNiF5", "space_group": "Imma", "property": "relaxed structure and formation energy", "method": {"name": "r²SCAN+U (U = 2.4 eV on Ni)", "program": "dft", "known_error": "On oxides and halides with a U in our tests, it missed measured formation enthalpies by 0.03 eV per atom and volumes by 1% on average. Its competing phases and elements may have used any of our builds. Put on one zero, their energies agreed within 0.13 meV per atom in nine of ten, but about one magnetic run in fifty ended in another state."}, "notes": ["A learned potential took the relaxation's first steps, and DFT finished it. No distortion of lower symmetry was looked for, except any that an order of spins or orbitals brings, so the crystal may be unstable against one.", "The hull is built from a list of measured and predicted phases of these elements, in the same method. Most of those were relaxed by a learned potential and then loosely by DFT, which in a few left the potential's cell as it was.", "The energies of the metals with a U, and of O₂, F₂ and Cl₂, each have a shift that is fitted to measured formation enthalpies.", "In our tests on fluorides of Cr and Co, the method favoured the metal's higher valence by about 0.2 eV per metal atom, which bears on the energy above the hull.", "A label such as F1 counts that element's sites, in the structure's order.", "The formation energy is relative to bcc Cs, fcc Cu, Ni's fitted energy and F₂'s fitted energy.", "Our list of phases has no other structure of this formula, so none was compared.", "r²SCAN+U can choose the wrong magnetic order, or give one to a crystal that really has none."], "caution": "Some of these results are doubtful; see the notes after them.", "structure": {"cell": {"a": 6.419, "b": 7.439, "c": 10.349}, "sites": [["Cs", "4e", 0, 0.25, 0.6202], ["Cu", "4c", 0.25, 0.25, 0.25], ["Ni", "4a", 0, 0, 0], ["F", "4e", 0, 0.25, 0.9248], ["F", "16j", 0.2255, 0.0723, 0.1238]], "relaxed_in": "r²SCAN+U (U = 2.4 eV on Ni)", "before_relaxation": {"source": "a guess, made by putting other elements into another crystal's structure, and relaxing or resizing it with learned potentials", "space_group": "Imma", "cell": {"a": 6.468, "b": 7.376, "c": 10.319}, "sites": [["Cs", "4e", 0, 0.25, 0.6217], ["Cu", "4c", 0.25, 0.25, 0.25], ["Ni", "4a", 0, 0, 0], ["F", "4e", 0, 0.25, 0.9251], ["F", "16j", 0.2236, 0.0704, 0.1233]]}}, "values": {"formation_energy_eV_per_atom": -2.346, "energy_above_hull_meV_per_atom": 0, "band_gap_eV": 2.05, "gap_is_direct": false, "least_direct_gap_eV": 2.16, "density_g_per_cm3": 4.71, "volume_Å3_per_atom": 15.44, "magnetic_order": "ferrimagnetic", "kind_of_order_is_decided_in_this_method": true, "net_moment_μB_per_formula_unit": 1.0, "dimensions_of_bonding": 3, "is_polar": false, "nearest_neighbours_Å": {"Cu–F": 1.86, "Ni–F": 2.01, "Cs–F": 2.98}, "neighbours": {"Cs": "11 F at 2.98 to 3.35 Å [4 more F at 3.86 Å]", "Cu": "4 F at 1.86 Å [CuF₄ square]", "Ni": "6 F (4 at 2.01 and 2 at 2.02 Å) [NiF₆ octahedron]", "F1": "2 Ni at 2.02 Å (135° apart) and 3 Cs (1 at 3.15 and 2 at 3.24 Å)", "F2": "1 Cu at 1.86 Å, 1 Ni at 2.01 Å (Cu–F–Ni 134°) and 2 Cs at 2.98 and 3.35 Å"}, "shortest_distances_of_other_pairs_Å": {"Cu–Cu": 3.21, "Cu–Ni": 3.57, "Ni–Ni": 3.72, "Cs–Ni": 3.91}, "lowest_mixture_of_other_formulas": [{"formula": "Cs2Cu3NiF10", "space_group": "P-1", "share_of_atoms": 0.667, "formation_energy_eV_per_atom": -2.262, "structure_is_from": "the Materials Project"}, {"formula": "CsNiF3", "space_group": "R-3m", "share_of_atoms": 0.208, "formation_energy_eV_per_atom": -2.626, "structure_is_from": "the Materials Project"}, {"formula": "NiF2", "space_group": "P4_2/mnm", "share_of_atoms": 0.125, "formation_energy_eV_per_atom": -2.309, "structure_is_from": "the Materials Project"}], "energy_above_that_mixture_meV_per_atom": -2}, "notes_on_the_results": {"notes": ["Through its 4 F, Cu shares corners with 4 Ni. Through its 6 F, Ni shares corners with 4 Cu and 2 Ni (Ni–F–Ni 135°). That count leaves out Cs.", "The relaxed crystal is itself among the listed phases, one built by analogy with a form of CsNiPdF₅.", "Occupations of the d shells' natural orbitals, out of 1 for each spin, with U = 2.4 eV on Ni: Ni, majority 1.00 × 3, 0.99 × 2 and minority 1.00 × 3, 0.10 × 2.", "The band gap runs from the top of the valence bands at Γ in the minority spin to the bottom of the conduction bands at the zone-boundary point k = (0, 0, 1) in the other. The least direct gap within one spin lies at the zone-boundary point k = (0, 0, 1). Here k is in the reciprocal axes of the conventional cell.", "The crystal has moments on Cu, which has no U, and in our tests on such compounds the gap in r²SCAN+U was typically a third of HSE06's."]}, "run_times": {"relaxation_and_ground_state": ["The learned potential PET-OMat, first guess at the structure, which DFT may not use (16 atoms): 8 s on 4 vCPUs (Intel Xeon).", "r²SCAN+U single point, 12 runs: from 10 s (16 atoms, 45 k-points, spin-polarised) to 80 s (32 atoms, 24 k-points, spin-polarised, light settings) on 4 vCPUs, summing to 8.8 min.", "r²SCAN+U single point, 7 runs (spin-polarised): from 15 s (16 atoms, 45 k-points, light settings) to 38 s (32 atoms, 32 k-points, light settings) on 16 vCPUs (Intel Xeon), summing to 2.7 min.", "r²SCAN+U relaxation, 2 runs (16 atoms, 45 k-points, spin-polarised): 17 s (6 steps) and 18 s (5 steps) on 16 vCPUs (Intel Xeon).", "r²SCAN+U single point with band energies, 2 runs (16 atoms, 144 k-points, spin-polarised): 19 s (bands at 65 k-points) and 21 s (bands at 8 k-points) on 16 vCPUs (Intel Xeon).", "Together these used 99 vCPU-minutes."]}}